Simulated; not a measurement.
{"formula": "Sr3LaMn2O8", "space_group": "Amm2", "property": "magnetic moments under pressure", "method": {"name": "r²SCAN+U (U = 1.7 eV on Mn), from cells of slightly less and more volume with the shape and atoms relaxed, at 0 K", "program": "dft", "known_error": "In our tests of r²SCAN on three strongly magnetic metals, the net moment's fall with pressure was within 12% of the measured one in two of them, but three times too small in YFe₂, and in 29 crystals whose d ln m/d ln V was 1 or more, another meta-GGA found no magnetic order in half, and typically differed by a factor of two in the rest."}, "notes": ["The remaining notes are on the crystal's structure and ground state.", "r²SCAN+U can choose the wrong magnetic order, or give one to a crystal that really has none."], "caution": "The crystal's structure or ground state is in some doubt; see the notes after the results.", "structure": {"cell": {"a": 5.479, "b": 5.481, "c": 12.339}, "sites": [["Sr", "2a", 0, 0, 0], ["Sr", "2a", 0, 0, 0.2839], ["Sr", "2b", 0.5, 0, 0.4972], ["La", "2b", 0.5, 0, 0.7806], ["Mn", "2a", 0, 0, 0.6388], ["Mn", "2b", 0.5, 0, 0.1394], ["O", "2a", 0, 0, 0.4832], ["O", "2a", 0, 0, 0.8002], ["O", "2b", 0.5, 0, 0.2986], ["O", "2b", 0.5, 0, 0.9754], ["O", "8f", 0.2545, 0.247, 0.643]], "relaxed_in": "r²SCAN+U (U = 1.7 eV on Mn)", "starting_structure": "a calculated one from the Materials Project"}, "values": {"log_moment_slope_with_log_volume": 0.37, "hydrostatic_bulk_modulus_GPa": 141}, "ground_state": {"method": "r²SCAN+U", "program": "dft", "energy_above_hull_meV_per_atom": 0, "magnetic_order": "ferromagnetic", "kind_of_order_is_decided_in_this_method": false}, "notes_on_the_results": {"notes": ["With 2% less and more volume (steps of 0.02 in ln V), and the shape and atoms relaxed, in the same magnetic order, the pressure changes by +2.95 and −2.68 GPa, which is a bulk modulus of 141 GPa. Each 1% of volume changes a by 0.35%, b by 0.35% and c by 0.30%.", "The integral of the spin density's size, which is 0.56 μB per atom, changes by −0.72% when squeezed and by +0.75% when stretched, so d ln m/d ln V is 0.37. The net moment doesn't change.", "The remaining notes are on the crystal's structure and ground state.", "The magnetic order is undecided, since the lowest states are too close to rank with confidence.", "The crystal comes out as a metal with its U, which suits insulators: a U favours moments, and an order of charges or orbitals that would open a gap can be missed."]}, "run_times": {"this_property": ["r²SCAN+U relaxation in a fixed cell, 6 runs (14 atoms, 504 k-points, spin-polarised): from 41 s (2 steps) to 2.8 min (4 steps) on 16 vCPUs (AMD EPYC), summing to 7.3 min."]}}